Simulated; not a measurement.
{"formula": "La2MgTiO6", "space_group": "P2_1/c", "property": "point defect", "of": {"defect": "La vacancy"}, "method": {"name": "r²SCAN supercell at one k-point, searched from several starting structures in PBEsol, corrected for its size, and set against HSE06's band edges", "program": "VASP 6.6.1, with our DFT code for the band edges and the permittivity, and pydefect 0.10.1 for the correction", "known_error": "This sort of defect wasn't checked systematically, but donors' levels deeper than 0.1 eV were 0.4 eV from measured ones on average, and anion vacancies' 0.6 eV, and localised holes were up to 0.8 eV too deep; formation energies were 0.5 eV off for Schottky and Frenkel pairs, nearly all in halides, and a like calculation of neutral oxygen vacancies was 0.8 eV off."}, "notes": ["Charges from +3 to −3 were calculated, in a supercell of 80 atoms whose images lie 11.1 Å apart. There, at one mean-value k-point, away from Γ, VASP relaxed 61 defect structures with PBEsol, and then, with r²SCAN, the best at each charge that the defect held. A relaxation stops, often at its first step in the second functional, once it is predicted to gain under 4 meV more in the first or 8 meV in the second, and that gain is counted. One that runs out of steps may have up to 50 meV left. The size correction (after Kumagai and Oba) uses a static permittivity of 30 to 33 by axis.", "At a charge of −1 or above, the vacancy's holes can bond the anions around it in many ways. So further starting structures brought those anions together, or moved one towards the empty site. The most promising new structures, if any, were also relaxed in r²SCAN, and count where it finds them clearly lower. A still lower one isn't ruled out.", "The remaining notes are on the crystal's structure and ground state.", "In a wide-gap oxide of Ti, V, Nb, Ta, Mo or W, the gap in r²SCAN is typically 0 to 15% below the measured edge of absorption, by our tests."], "caution": "Some of these results are doubtful; see the notes after them.", "values": {"host_band_gap_eV": 4.94, "stable_charges": [2, 1, -2, -3], "further_charges_may_be_stable": true, "transition_levels": [{"charges": "+2/+1", "above_valence_band_eV": 0.95, "below_conduction_band_eV": 3.99}, {"charges": "+1/-2", "above_valence_band_eV": 1.08, "below_conduction_band_eV": 3.86}, {"charges": "-2/-3", "above_valence_band_eV": 1.24, "below_conduction_band_eV": 3.7, "kind": "hole localised at the defect"}], "formation_energy_with_fermi_level_at_valence_band_top_eV": {"+3": 3.1, "+2": 2.94, "+1": 3.88, "0": 5.23, "-1": 6.47, "-2": 7.14, "-3": 8.38}, "formation_energy_with_fermi_level_in_mid_gap_eV": 0.96, "growth_for_these_energies": {"favours_the_defect": "most", "chemical_potentials_from_elements_at_0_K_eV": {"La": -8.05}, "in_equilibrium_with": ["O₂ gas at 1000 K and 1 bar", "solid MgO from the Materials Project", "solid La₂Ti₂O₇ from the Materials Project"]}, "opposite_growth": {"chemical_potentials_from_elements_at_0_K_eV": {"La": -0.87}, "in_equilibrium_with": ["solid MgO from the Materials Project", "solid La₂O₃ from the Materials Project", "solid Ti₂O from the Materials Project"], "adds_to_formation_energy_eV": 7.19}, "unpaired_electrons": {"+2": 1, "+1": 0, "-2": 1, "-3": 0}, "capture_of_a_carrier": {"charge_before": 1, "captures": "electron", "zero_phonon_line_eV": 3.59, "relaxation_energy_eV": 3.28, "mean_phonon_energy_meV": null, "huang_rhys_factor": null, "classical_barrier_to_nonradiative_capture_eV": null, "emission_peak_if_radiative_eV": null, "emission_width_at_300_K_eV": null}}, "structure": {"cell": {"a": 5.559, "b": 5.587, "c": 9.624, "beta": 125.19}, "sites": [["La", "4e", 0.2562, 0.032, 0.7495], ["Mg", "2a", 0, 0, 0], ["Ti", "2d", 0.5, 0, 0.5], ["O", "4e", 0.1795, 0.0172, 0.257], ["O", "4e", 0.2635, 0.7087, 0.0404], ["O", "4e", 0.3341, 0.2212, 0.0421]], "relaxed_in": "r²SCAN", "starting_structure": "a measured one from the Crystallography Open Database"}, "ground_state": {"method": "r²SCAN", "program": "our DFT code", "energy_above_hull_meV_per_atom": 0, "magnetic_order": "none"}, "notes_on_the_results": {"notes": ["Aligned by the mean electrostatic potential, HSE06's valence-band top lies 0.71 eV below r²SCAN's, and its conduction-band bottom 0.55 eV above r²SCAN's, whose gap is 3.68 eV with the supercell's settings. Unless it is said below, a deep level stays put while those edges move, so its depth changes by that edge's shift.", "The level (+1/−2) takes more than one electron at once (negative U), and there the charge 0 lies 0.27 eV higher and −1 lies 0.42 eV higher. At the level (−2/−3) the hole is localised on a single O (one with 3 La, 1 Mg and 1 Ti neighbours). Its energy is taken from the orbital that it empties, in the distorted cell with that orbital filled, since r²SCAN would spread it out, and moves with the valence-band top from r²SCAN to HSE06.", "At a charge of −3, its 8 nearest O (at first 2.40 to 2.80 Å away) move about 0.15 Å outwards. At a charge of +1, one O atom nearby moves 3.0 Å, into the empty site, and then has 2 O at 1.47 Å. At a charge of +2, with one unpaired electron and 80% of the atoms' spin on three O, one O atom nearby moves 3.0 Å, into the empty site, and then has 2 O at 1.38 Å. At a charge of −2 the defect has the localised hole. 74% of its orbital is on one O, with 9% on another O nearby. The first O's bond to Ti, of 1.87 Å, lengthens by 0.24 Å, its bond to Mg, of 2.03 Å, lengthens by 0.02 Å, and its 3 bonds to La, of 2.55 to 3.08 Å, change by between −0.02 and +0.21 Å.", "At a charge of +3 it or the atoms near it can rearrange, but the best such structure that was found misses being stable by 0.16 eV where it comes nearest: one O atom nearby moves 3.0 Å, into the empty site, and then has 2 O at 1.47 Å, and 5 atoms have between them formed 3 O–O bonds of 1.46 to 1.50 Å.", "At a charge of +1 the defect can capture an electron from the conduction-band bottom, which frees 3.59 eV. The atoms then rearrange, by 15.5 amu^½ Å in mass-weighted distance, and give 3.28 eV to phonons, so the emission peaks at 0.31 eV. Of that relaxation, 0.25 eV is the correction for the cell's size, mostly for the ions' polarisation beyond it. The motion and its forces are only those within the cell. An atom moves by 1.5 Å or more, so that distance is too long if a like site lies nearer. By the forces that set off that motion, the phonons' mean energy is 18 meV, and so the Huang–Rhys factor is 186. That makes the band 0.57 eV wide at half its height in the cold, and 0.99 eV at 300 K. The two states' parabolas cross 0.01 eV up, which is the classical barrier to capture without light. Any error in HSE06's gap passes into these energies. This capture is at the level (+1/0), 1.35 eV above the valence-band top and 3.59 eV below the conduction-band bottom. That isn't among the levels above, since the state at a charge of 0 misses being stable by 0.27 eV where it comes nearest. In that state, with one unpaired electron and 66% of the atoms' spin on one O, one O atom nearby moves 1.7 Å towards the site, and then has 1 O at 1.37 Å. One pair of parabolas doesn't describe so long a move, so the phonons' energy, the Huang–Rhys factor and the barrier can't be trusted. By these energies so much of what the capture frees goes to phonons that it would hardly give light, so its peak and width are only for information. The electron is taken from its band's edge, though by this method it first traps itself in this crystal, by 0.62 eV, which would lower the zero-phonon line by as much. In our tests in GaN, this method's emission peaks were 0.15 to 0.9 eV too low.", "With the Fermi level at the valence-band top, Mg on La's site and a distant vacancy of Mg together cost 0.5 eV less, so there this vacancy may turn into such a pair. By this method a hole also traps itself in the perfect crystal, by 0.38 eV, so no more than the rest of its depth binds it to the defect.", "O₂ is taken as no richer than at 1000 K and 1 bar, and all else is at 0 K. With the Fermi level less than 2.15 eV below the conduction-band bottom its energy is below zero, so it would form until it had pushed the Fermi level back.", "The size correction reaches 1.8 eV, so the energy at a charge of −3 is less sure. Only the nearest neighbours are listed, so longer bonds may be left out. In such a compound of Ti, HSE06's gap may be too wide as well as too narrow, and the levels' depths err with it. The edges' error also passes into the formation energies of charged states, and of those with a shallow or localised carrier."]}, "run_times": {"this_property": ["Our DFT code, r²SCAN single point (20 atoms, 36 k-points): 18 s on 4 vCPUs (AMD EPYC).", "Our DFT code, HSE06 single point with band energies (20 atoms, 24 k-points, bands at 3 k-points): 62 s on 16 vCPUs (AMD EPYC).", "Our DFT code, r²SCAN single point with band energies (20 atoms, 72 k-points, bands at 4 k-points): 31 s on 4 vCPUs (AMD EPYC).", "Our DFT code, r²SCAN DFPT Γ-point phonons, permittivity and Born charges with their ground state (20 atoms, 36 k-points, further k-points of its own for the field's response): 52 s on 16 vCPUs (AMD EPYC).", "pydefect, finite-size charge corrections, 76 runs: 2 to 4 s each on 4 vCPUs (AMD EPYC), summing to 3.6 min.", "Its runs, timed or not, include those on the perfect crystal, and any on an element, but not those behind its hull of competing phases."]}}